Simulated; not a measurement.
{"formula": "Y2InSn3", "space_group": "Cmmm", "property": "optical response and colour of a metal", "method": {"name": "r²SCAN", "program": "dft", "known_error": "In our tests on 21 metals, its reflectance near 633 nm missed the measured one by 4 percentage points in the median, but by 19 to 28 in copper, TiN and AuAl₂, and in an earlier test by 38 in VN."}, "notes": ["The spectrum is that of independent particles, without local fields or spin–orbit coupling. The free electrons' damping isn't calculated, but taken as 0.1 eV. The transitions between bands are smeared by 0.1 eV, and their lifetimes, which would smooth peaks and dips, are left out.", "A reflectance is a flat surface's at normal incidence, and the colour is that of its mirror reflection in daylight. They and ε are means over polarisations. The film is free-standing and has that mean ε, and the sunlight is AM1.5G. The sphere is far smaller than the wavelength, and a value for a range is a mean over photon energy.", "The lowest plasmon is taken as the first energy at which ε₁ rises through zero with an ε₂ under 2, or under 5 if that zero is sharp. The strongest peak of energy loss can lie far higher. Over 8 eV ε₁ often grazes zero, so the plasmon can be many eV wide, and another zero could have counted. Its energy hasn't been tested against measurement."], "structure": {"cell": {"a": 4.358, "b": 15.506, "c": 4.595}, "sites": [["Y", "4i", 0, 0.3515, 0], ["In", "2c", 0.5, 0, 0.5], ["Sn", "2a", 0, 0, 0], ["Sn", "4j", 0, 0.1801, 0.5]], "relaxed_in": "r²SCAN", "starting_structure": "a calculated one from the Alexandria database"}, "values": {"unscreened_plasma_energy_of_free_electrons_eV": 5.2, "least_unscreened_plasma_energy_over_polarisations_eV": 4.88, "polarisation_of_plasmon_and_onset": "along b", "lowest_plasmon_eV": 13.54, "interband_onset_eV": null, "reflectance_percent": {"450 nm": 58, "550 nm": 57, "633 nm": 59, "650 nm": 60}, "permittivity_at_633_nm": {"ε1": -5.0, "ε2": 18}, "interband_ε2": {"0.5 eV": 64, "0.75 eV": 64, "1 eV": 41, "1.25 eV": 29, "1.5 eV": 25, "2 eV": 18, "3 eV": 15, "5 eV": 7.6}, "plasmonic_quality_−ε1/ε2_at_633_nm": 0.27, "colour_CIELAB": {"L*": 80, "a*": 2, "b*": 0, "C*": 2}, "sunlight_absorbed_by_an_opaque_piece_percent": 35, "daylight_through_a_10_nm_film_percent": 23, "width_of_hyperbolic_range_eV": 0.0, "absorption_of_a_small_sphere_in_water_um2_per_um3": {"400 to 700 nm": 14, "700 to 1350 nm": 4.8}, "mean_interband_ε2_from_800_to_2500_nm": 44}, "ground_state": {"method": "r²SCAN", "program": "dft", "energy_above_hull_meV_per_atom": 19, "magnetic_order": "none"}, "notes_on_the_results": {"notes": ["The free electrons' plasma energy is 5.20 eV (4.9 along a, 5.7 along b and 5.0 along c). The plasmon is given for light polarised along b, where the crystal conducts best. With the transitions between bands, the lowest plasmon lies at 13.54 eV, where that polarisation's ε₁ rises through zero and ε₂, with the free electrons' part, is 0.20.", "For light polarised along b, the ε₂ of the transitions between bands is already over 1 at 0.3 eV, the lowest energy that is looked at, so no onset is given. A clear window, in which it stays under 1 just above the plasmon, is looked for only where the plasmon lies under 5 eV.", "At 633 nm, by axis, ε is −9.8 + 21i along a, −9.5 + 16i along b and 4.2 + 18i along c. Depending on the polarisation, it reflects 65% along a, 64% along b and 49% along c, a contrast of 16 points.", "The absorption of a small sphere of it in water has no strong, clear peak between 0.5 and 5 eV, but rises to 70 μm² per μm³ by 5 eV. The sphere's plasmon needs ε₁ near −3.5 and a small ε₂.", "From 1.68 eV to 2.77 eV, ε₁ is negative for one polarisation and positive for another. But to count as hyperbolic it has to be larger in size than ε₂ in both, and no such range is 0.05 eV wide. Within that stretch it comes nearest at 1.92 eV, where ε is −10 + 22i along a, −11 + 16i along b and 4.1 + 17i along c."]}, "run_times": {"this_property": ["r²SCAN single point with independent-particle optics (6 atoms, 400 k-points, 54 empty bands): 46 min on 4 vCPUs (AMD EPYC)."]}}